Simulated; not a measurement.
{"formula": "SnSbSe3", "space_group": "P2_1/m", "property": "lattice thermal conductivity", "of": {"temperature_K": 600}, "method": {"name": "the phonons' Boltzmann equation with three-phonon, four-phonon and isotope scattering but none by electrons, and wave-like tunnelling between branches, on forces from r²SCAN+rVV10", "program": "The DFT code, phono3py 4.13 and FourPhonon 1.3, with our own scripts for the force constants", "known_error": "In our tests near 300 K, some in PBEsol, crystals that were too anharmonic for this method or had imaginary modes came out at 0.3 to 4 times the measured value."}, "notes": ["The crystal is taken as perfectly ordered, and any mixing of its elements on one kind of site, as in a solid solution, would usually lower the conductivity, and greatly if their masses differ widely.", "An element's sites are numbered in the order in which the structure lists them.", "The supercells' electrons are smeared by 0.2 eV, which weakens any anomaly that comes from the Fermi surface.", "Wavevectors q are in the reciprocal axes of the conventional cell.", "The values leave out spin–orbit coupling."], "caution": "Some of these results are doubtful; see the notes after them.", "structure": {"cell": {"a": 6.93, "b": 3.993, "c": 9.661, "beta": 90.39}, "sites": [["Sn", "2e", 0.0813, 0.25, 0.1878], ["Sb", "2e", 0.4135, 0.25, 0.8027], ["Se", "2e", 0.0792, 0.25, 0.6496], ["Se", "2e", 0.4161, 0.25, 0.3517], ["Se", "2e", 0.7504, 0.25, 0.9983]], "relaxed_in": "r²SCAN+rVV10", "starting_structure": "a calculated one from the Alexandria database"}, "values": {"conductivity_W_per_m_K": null}, "ground_state": {"method": "r²SCAN+rVV10", "program": "dft", "energy_above_hull_meV_per_atom": 45, "magnetic_order": "none"}, "notes_on_the_results": {"notes": ["The conductivity isn't settled, since in displacements as large as thermal motion's at 600 K the cubic forces are 30.8% of the harmonic ones, and we trust force constants of the lattice at rest only up to 30%. The fitted force constants give no imaginary phonon.", "Its phonons' widths are on average 13.1% of their frequencies, where we trust this perturbation theory only up to 8%. Much of the heat would pass by tunnelling between modes, which this method overestimates in a crystal of weakly bound layers, chains or molecules. The solution itself came to 0.60 W/(m K), as a mean over directions. That and the figures below may be far off, and count as no values. In our tests, crystals that were too anharmonic mostly came out at 0.4 to 0.9 times their measured conductivities, but CuI at 4 times. The force constants were fitted to the forces in 142 randomly displaced supercells, without the long-range forces of Born charges, which need a gap.", "By direction, the solution came to 0.72 W/(m K) along a, 0.77 along b and 0.31 along c. The lowest isn't settled, since much of it is tunnelling between modes, which this method overestimates across weakly bound layers or chains.", "In r²SCAN+rVV10 the crystal has no gap, or one of under 0.1 eV. Heat that electrons carry, which is most of a good metal's, is left out, and so is their scattering of phonons. In our test, InAs, InSb and black phosphorus, whose calculated gaps are under 0.1 eV, came within 13% of their measured conductivities. Cu, TiC and θ-TaN came within 15% of the lattice's part in published calculations that have that scattering, but W was 4 times as high. Al was about 2 to 3.5 times as high as published even without it. TiN, HfN, TaC and NbC, which were checked for their high values, were 4 to 9 times as high as published lattice parts.", "The heat capacity is 1.54 MJ/(m³ K). In displacements as large as classical thermal motion's, the cubic forces are 31% of the harmonic ones. The strongest bonds set that figure, which says little of a loosely held atom. Over all the modes, most of which carry little heat, the phonons' widths are on average 13.1% of their frequencies. Four-phonon collisions make 11% of the scattering of those that carry the heat.", "Half of the heat is carried by phonons below 26 cm⁻¹, and nine tenths below 85, in a spectrum that reaches 208. Half is carried by free paths of over 6.8 nm, in modes that hold 0.75% of the heat capacity. Half is carried by phonons that are faster than 1.5 km/s, and half by those that live longer than 4.0 ps. These medians follow whichever modes still carry the heat, so more scattering can raise them.", "By frequency, in steps of 20 cm⁻¹ from zero, the shares of the heat are 37, 29, 14, 9, 4, 2 and 2%, with 3% above 140. By branch, counted from the lowest at each wavevector, the first 6 carry 21, 29, 23, 3, 2 and 2%, and the other 24 together 19%.", "These are the 8 modes with the largest shares of the heat on this mesh of 945 wavevectors, each with its number of equivalent wavevectors, its frequency, speed and lifetime, and their joint share: branch 3 at q = (1/9, 0, 0), ×2, 18 cm⁻¹, 3.3 km/s, 15 ps, 2.9%; branch 3 at q = (0, 1/15, 0), ×2, 18 cm⁻¹, 3.2 km/s, 12 ps, 2.3%; branch 1 at q = (0, 0, 1/7), ×2, 6 cm⁻¹, 1.4 km/s, 71 ps, 2.2%; branch 3 at q = (0, 1/15, 1/7), ×4, 21 cm⁻¹, 2.7 km/s, 9.0 ps, 2.0%; branch 3 at q = (0, 0, 1/7), ×2, 13 cm⁻¹, 2.6 km/s, 19 ps, 2.0%; branch 2 at q = (0, 1/15, 0), ×2, 10 cm⁻¹, 1.8 km/s, 28 ps, 1.8%; branch 2 at q = (0, 1/15, 1/7), ×4, 12 cm⁻¹, 1.7 km/s, 20 ps, 1.8%; branch 1 at q = (0, 1/15, 0), ×2, 8 cm⁻¹, 1.5 km/s, 38 ps, 1.6%. The modes nearest Γ also stand for the longer waves that the mesh misses, so their shares, and those of the lowest frequencies, depend on the mesh.", "It would be 8% higher without four-phonon scattering, the same with one isotope of each element, and 1% lower by relaxation times, which treat every collision as resisting the flow. Tunnelling between modes gives 43% of it, or 0.26 W/(m K), which is left out of the shares of the heat above. Our own correction for the longest sound waves, which phono3py's mesh samples poorly, gives 8% of the conductivity. In grains of 100 nm, whose walls scatter every phonon, it is 0.55 W/(m K), or 92% as much. That includes 0.26 W/(m K) of tunnelling, which was calculated again with the walls' scattering added to the modes' widths. Of the heat in those grains, tunnelling aside, half is carried below 30 cm⁻¹ and nine tenths below 92, and the lowest three branches carry 69%. Tunnelling isn't calculated again for the mean values without four-phonon scattering and with one isotope of each element, but is held at 0.26 W/(m K).", "By the fitted force constants, the lowest optical mode at Γ is 45 cm⁻¹, moving the atoms mostly along b, with 43% of its kinetic energy on Sn, 36% on Se (29% on Se1) and 22% on Sb; and the lowest mode of the waves that double the cell, at q = (0, 0, 1/2), is 15 cm⁻¹, moving the atoms mostly along a, with 49% of its kinetic energy on Se (17% on Se2 and 17% on Se3), 26% on Sb and 25% on Sn. Under 40 cm⁻¹ the fit can be off by tens of cm⁻¹, and can hide a weak instability. A mode can be low because its atoms are heavy, so these shares needn't show which atom is held most loosely.", "At 600 K its phonons are strongly damped. Heat then also shifts their frequencies, which is left out, and can change the value by a third or more.", "A separate calculation of its harmonic spectrum, by frozen waves, found no imaginary mode at its own wavevectors.", "The remaining notes are on the crystal's structure and ground state.", "Learned potentials relaxed some other structures of this formula and put them higher, and DFT didn't calculate them, so one may still be lower."]}, "run_times": {"this_property": ["Drawing of randomly displaced supercells: 2 s on 4 vCPUs (AMD EPYC).", "r²SCAN+rVV10 single point, 146 runs: from 11 s (30 atoms, 24 k-points) to 2.5 min (50 atoms, 40 k-points) on 16 vCPUs, summing to 1.8 h.", "phono3py and FourPhonon, phonon Boltzmann transport with three-phonon scattering and randomly sampled four-phonon processes, after a fit of force constants to given forces (10 atoms, 945 three-phonon q-points): 4.6 min on 16 vCPUs (Intel Xeon).", "Together these used 30 vCPU-hours."]}}